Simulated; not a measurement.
{"series": "Al(N(CH3)2)(Me-amd)* → Al(Me-amd)* + N(CH3)2* (Me-amd is N,N'-dimethylacetamidinate, C4H9N2), on the clean faces of conductors", "what_changes": "the face", "about": "These values are gathered from the members' own records, and the series may have further members that aren't given here. A pair of members is compared in the methods that have both. The methods disagree on it if two put it in opposite orders, each by more than any stated margin, and it's otherwise too close to tell if one is within that margin. Signs are counted likewise. A percentage is null where the mean size is within the margin. Agreement between methods doesn't show that they're right.", "quantities": [{"quantity": "the reaction's energy, in eV", "methods_and_checks": ["Plane-wave PAW DFT. rev-vdW-DF2 made the structures and vibrations, from starts that learned potentials proposed, and r²SCAN+rVV10, optB88-vdW and RPBE are single points on those structures. optB88-vdW is close kin to rev-vdW-DF2, so their agreement shows little, and RPBE has no dispersion, so it binds large fragments too weakly. A star marks what is adsorbed. Each fragment is alone in its cell on a clean face, where a film that grows is crowded and rough. Energies are electronic, with no zero-point energy unless they say so. Against 9 binding energies of H, O and small molecules on Ru, Rh and Ir, derived from measurements, the mean absolute error was 0.33 eV (29% of the mean size) in rev-vdW-DF2, 0.49 (43%) in r²SCAN+rVV10, 0.33 (29%) in optB88-vdW and 0.29 (25%) in RPBE. In rev-vdW-DF2, all of them were too strong. RPBE's error is mostly that of NH₃ and two alkanes, which it binds too weakly or not at all. In rev-vdW-DF2, 7 differences between them of over 0.2 eV (0.61 on average) were 25% off, and 100% had the right sign. So rev-vdW-DF2 missed our pass mark (0.2 eV and 25%, with differences under 50% off and 85% right in sign). Trends between faces are barely tested. No measured case had a halogen, a precursor or a large ligand, or was on Mo or a compound. In all 26 whole reactions that were checked against tabulated enthalpies (of metal halides, carbonyls and RuO₄), all four methods put the way from the gaseous precursor to the film too far uphill, by a mean 1.6 to 1.9 eV a molecule (47% to 57% of the mean size). Their spread doesn't show this error, and how it's shared among the steps is unknown."], "members": [{"member": "Al₃Sc(111)", "rev-vdW-DF2": 0.61, "r²SCAN+rVV10": 0.54, "optB88-vdW": 0.62, "RPBE": 0.64}, {"member": "CoAl(110)", "rev-vdW-DF2": 0.25, "r²SCAN+rVV10": 0.07, "optB88-vdW": 0.38, "RPBE": 0.22}, {"member": "IrAl(110)", "rev-vdW-DF2": 0.37, "r²SCAN+rVV10": 0.27, "optB88-vdW": 0.51, "RPBE": 0.25}, {"member": "NiAl(100)", "rev-vdW-DF2": -0.25, "r²SCAN+rVV10": -0.14, "optB88-vdW": -0.26, "RPBE": -0.31}, {"member": "NiAl(110)", "rev-vdW-DF2": 0.89, "r²SCAN+rVV10": 0.91, "optB88-vdW": 0.94, "RPBE": 0.71}, {"member": "Ni₂Al₃(10-11)", "rev-vdW-DF2": -0.28, "r²SCAN+rVV10": -0.26, "optB88-vdW": -0.21, "RPBE": 0.04}, {"member": "RhAl(110)", "rev-vdW-DF2": 0.42, "r²SCAN+rVV10": 0.36, "optB88-vdW": 0.53, "RPBE": 0.3}, {"member": "RuAl(100)", "rev-vdW-DF2": 0.38, "r²SCAN+rVV10": 0.84, "optB88-vdW": 0.31, "RPBE": 0.32}, {"member": "RuAl(110)", "rev-vdW-DF2": 0.47, "r²SCAN+rVV10": 0.49, "optB88-vdW": 0.53, "RPBE": 0.31}, {"member": "η₂-CuAl(001)", "rev-vdW-DF2": 0.38, "r²SCAN+rVV10": 0.63, "optB88-vdW": 0.37, "RPBE": 0.68}, {"member": "θ-CuAl₂(001)", "rev-vdW-DF2": 0.12, "r²SCAN+rVV10": 0.16, "optB88-vdW": 0.12, "RPBE": 0.1}, {"member": "θ-CuAl₂(101)", "rev-vdW-DF2": 0.18, "r²SCAN+rVV10": 0.04, "optB88-vdW": 0.29, "RPBE": 0.4}], "agreement": {"margin": 0.05, "all methods but RPBE": {"on_each_member's_sign": {"agree": 11, "disagree": 0, "too_close_to_tell": 1}, "on_each_pair's_order": {"agree": 46, "disagree": 12, "too_close_to_tell": 8}}, "all methods": {"on_each_member's_sign": {"agree": 10, "disagree": 0, "too_close_to_tell": 2}, "on_each_pair's_order": {"agree": 41, "disagree": 18, "too_close_to_tell": 7}}, "r²SCAN+rVV10 against rev-vdW-DF2": {"on_each_member's_sign": {"agree": 11, "disagree": 0, "too_close_to_tell": 1}, "on_each_pair's_order": {"agree": 50, "disagree": 6, "too_close_to_tell": 10}, "mean_difference": 0.0308, "mean_absolute_difference_as_percent_of_the_mean_size": 32.0, "mean_absolute_difference_in_changes_between_members_as_percent_of_their_mean_size": 51.9}, "optB88-vdW against rev-vdW-DF2": {"on_each_member's_sign": {"agree": 12, "disagree": 0}, "on_each_pair's_order": {"agree": 54, "disagree": 1, "too_close_to_tell": 11}, "mean_difference": 0.0492, "mean_absolute_difference_as_percent_of_the_mean_size": 16.7, "mean_absolute_difference_in_changes_between_members_as_percent_of_their_mean_size": 20.9}, "RPBE against rev-vdW-DF2": {"on_each_member's_sign": {"agree": 11, "disagree": 0, "too_close_to_tell": 1}, "on_each_pair's_order": {"agree": 48, "disagree": 6, "too_close_to_tell": 12}, "mean_difference": 0.01, "mean_absolute_difference_as_percent_of_the_mean_size": 35.2, "mean_absolute_difference_in_changes_between_members_as_percent_of_their_mean_size": 52.4}}}, {"quantity": "the barrier, as the rise from the reactants to the highest of them, the top and the products, in eV", "methods_and_checks": ["Plane-wave PAW DFT. rev-vdW-DF2 made the structures and vibrations, from starts that learned potentials proposed, and r²SCAN+rVV10, optB88-vdW and RPBE are single points on those structures. optB88-vdW is close kin to rev-vdW-DF2, so their agreement shows little, and RPBE has no dispersion, so it binds large fragments too weakly. A star marks what is adsorbed. Each fragment is alone in its cell on a clean face, where a film that grows is crowded and rough. Energies are electronic, with no zero-point energy unless they say so. Against 15 barriers of small molecules on Ru, Rh, Ir and NiAl, derived from measurements (three are those of functionals that match molecular beams, one of them RPBE), the mean absolute error was 0.41 eV (46% of the mean size) in rev-vdW-DF2, 0.50 (55%) in r²SCAN+rVV10, 0.35 (39%) in optB88-vdW and 0.16 (18%) in RPBE. On average rev-vdW-DF2 put the 7 from the gas 0.56 eV (77%) too low, the 5 splittings on the surface 0.29 eV (31%) too low and the 3 recombinations 0.28 eV (22%) too high. In rev-vdW-DF2, 29 differences between them of over 0.2 eV (0.87 on average) were 58% off, and 86% had the right sign. So rev-vdW-DF2 missed our pass mark (0.2 eV and 25%, with differences under 50% off and 85% right in sign). RPBE met it. Trends between faces are barely tested. No measured case had a halogen, a precursor or a large ligand, or was on Mo or a silicide. In all 26 whole reactions that were checked against tabulated enthalpies (of metal halides, carbonyls and RuO₄), all four methods put the way from the gaseous precursor to the film too far uphill, by a mean 1.6 to 1.9 eV a molecule (47% to 57% of the mean size). Their spread doesn't show this error, and how it's shared among the steps is unknown."], "members": [{"member": "Al₃Sc(111)", "r²SCAN+rVV10": 1.2, "optB88-vdW": 1.19}, {"member": "CoAl(110)", "rev-vdW-DF2": 0.71, "r²SCAN+rVV10": 0.58, "optB88-vdW": 0.8, "RPBE": 0.83}, {"member": "IrAl(110)", "rev-vdW-DF2": 0.98, "r²SCAN+rVV10": 1.08, "optB88-vdW": 0.98, "RPBE": 0.79}, {"member": "NiAl(100)", "rev-vdW-DF2": 0.9, "r²SCAN+rVV10": 1.15, "optB88-vdW": 0.83, "RPBE": 0.78}, {"member": "NiAl(110)", "rev-vdW-DF2": 1.06, "r²SCAN+rVV10": 1.11, "optB88-vdW": 1.09, "RPBE": 0.87}, {"member": "Ni₂Al₃(10-11)", "rev-vdW-DF2": 0.63, "r²SCAN+rVV10": 0.81, "optB88-vdW": 0.67, "RPBE": 0.88}, {"member": "RhAl(110)", "rev-vdW-DF2": 0.84, "r²SCAN+rVV10": 0.79, "optB88-vdW": 0.93, "RPBE": 0.88}, {"member": "RuAl(100)", "rev-vdW-DF2": 0.89, "r²SCAN+rVV10": 1.12, "optB88-vdW": 0.95, "RPBE": 0.81}, {"member": "RuAl(110)", "rev-vdW-DF2": 0.76, "r²SCAN+rVV10": 0.76, "optB88-vdW": 0.8, "RPBE": 0.8}, {"member": "η₂-CuAl(001)", "r²SCAN+rVV10": 1.58, "optB88-vdW": 1.63, "RPBE": 1.54}, {"member": "θ-CuAl₂(001)", "rev-vdW-DF2": 0.7, "r²SCAN+rVV10": 0.92, "optB88-vdW": 0.7, "RPBE": 0.61}, {"member": "θ-CuAl₂(101)", "rev-vdW-DF2": 0.79, "r²SCAN+rVV10": 0.83, "optB88-vdW": 0.79, "RPBE": 0.72}]}]}